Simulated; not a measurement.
{"molecule": "PdCpF", "what": "How (cyclopentadienyl)fluoropalladium ionises, takes up an electron and breaks into ions, in the gas", "formula": "C5H5FPd", "ligands": {"Cp": "cyclopentadienyl"}, "about": "Each species is calculated as one molecule in vacuum, in its lowest form found. Molecules are chosen to fill series, and some have never been made.", "series": ["The ions of MCpF, in the gas", "The ions of PdFX, in the gas", "The ions of PdCpX, in the gas", "The ions of PdCp₂₋ₙFₙ, in the gas", "Ions by the loss of Cp from MCpF, in the gas", "Ions by the loss of X from PdFX, in the gas", "Ions by the loss of Cp from PdCpX, in the gas", "Ions by the loss of F from MCpF, in the gas", "Ions by the loss of F from PdFX, in the gas", "Ions by the loss of X from PdCpX, in the gas"], "method": {"program": "PySCF 2.15.1, with density fitting. Our own code converges most of its orbitals, by direct minimisation, moves the atoms, and does some of its sums in a faster order.", "structures": "Relaxed in ωB97X-D3(BJ) and def2-TZVP (def2-SVP on C and H past 12 atoms), with core potentials beyond Kr, and with diffuse s and p functions for an anion. Differences of its forces gave the harmonic vibrations. Hirshfeld's charges and spins rest on spherical, spin-restricted Hartree–Fock atoms in their ground configurations, with fractional fillings.", "search": "A neutral's shapes, conformers and spins were searched with the learned potential OrbMol-v2, and then with DFT. Each ion was relaxed in its likely spins, first in def2-SVP, from the neutral's structure, from forms that the potential proposed and, with up to 8 atoms, from stretched and bent ones. It's the lowest form that any start reached, even if its bonds changed. Other isomers weren't searched for, and may lie lower.", "energies": "Differences of single points on those structures, with all electrons and scalar relativity (X2C), in x2c-TZVPPall with diffuse s, p and d functions (on H, x2c-TZVPall with a diffuse s). Each electronic state is the lowest found in ωB97X-D3(BJ), and the other methods start from it. Open shells are unrestricted, and so is a singlet where that was found to lower it. The main method is ωB97M-V, whose VV10 term is added after convergence, and B2GP-PLYP is a double hybrid. Each species has the spin that is lowest in ωB97M-V, unless all three other functionals put another lower. PBE0, and r²SCAN more so, tend to spread a hole or an extra electron too widely, which makes such ions too stable. An anion counts only if it holds its electron, in ωB97M-V and at its own structure, since the energy of one that doesn't depends on the basis.", "CCSD(T)": "On BHandHLYP's determinant of the same state, in x2c-QZVPPall with diffuse s to f functions (on H, x2c-TZVPPall with diffuse s and p). The empty orbitals are cut to the natural ones with fillings over about 10⁻⁴, and MP2 adds the rest. The valence is correlated, with the outer core of groups 1 to 12 and the filled d shell of groups 13 and 14. It isn't extrapolated to a complete basis.", "shared_terms": "Every method's value includes the same spin–orbit shift, from two-component X2C with Boettger's screening, in a split-valence basis, with 30% exact and 70% non-collinear Slater exchange, whose spin part is scaled where a transition metal's spin would otherwise change. In tests that scaling itself lowered a state by up to 0.14 eV (2% of an ionisation energy), and which states had it isn't recorded. The shift can also miss much of a degenerate level's lowering, which matters most in small radicals of heavy metals. Adiabatic values and thresholds are for 0 K, with the same unscaled zero-point energies. Vertical ones have none. An affinity is positive where the anion lies below the neutral.", "neutrals_whose_search_was_refined_in_PBE0-D3(BJ)_in_dft": ["PdCpF", "PdF", "Cp", "PdCp"]}, "checks_against_measurements": ["On 24 measured vertical ionisation energies of transition metals' compounds (d⁰ and d¹⁰ halides and oxides, metallocenes and two carbonyls), ωB97M-V is off by a mean of 0.22 eV (2.3%), which passes the limit of 5% that was set beforehand, as do its trends. It had no case like this one, so this counts as unchecked.", "On 23 measured adiabatic ionisation energies of transition metals' compounds (small oxides, carbonyls, Cp compounds and three monofluorides), ωB97M-V is off by a mean of 0.22 eV (2.9%), which passes the limit of 5% that was set beforehand, as do its trends. It had no case like this one, so this counts as unchecked.", "On 36 measured adiabatic electron affinities of transition metals' compounds (mostly oxides and carbonyls, with only two halides), ωB97M-V is off by a mean of 0.20 eV (9.8%), which passes the limit of 12% that was set beforehand, as do its trends. It had no case like this one, so this counts as unchecked.", "On 14 measured vertical detachment energies (two thirds of them of metal halides' closed-shell anions), ωB97M-V is off by a mean of 0.13 eV (2.7%), but that is too few to judge. It gave no value for 1 more. Its mean signed error is -2.0%, and its largest is 0.22 eV. Its differences between related molecules are 17% off, and 5 of the 5 that are clearly not zero have the right sign. The other methods' mean errors are PBE0-D3(BJ) 11.1% on 14, r²SCAN-D4 15.0% on 14, B2GP-PLYP-D3(BJ) 5.4% on 14, CCSD(T) 1.2% on 14.", "On 16 measured thresholds of dissociative ionisation (of halomethanes, three hydrides and three carbonyls), ωB97M-V is off by a mean of 0.25 eV (2.1%), which passes the limit of 3% that was set beforehand, as do its trends. It had no case like this one, so this counts as unchecked.", "Vertical affinities and the other thresholds have no check of their own."], "check_of_the_search": "120 of these molecules, of up to 25 atoms, were drawn at random and calculated again from other starts, with twice the search. Of 63 main-group ones, 59 kept their ionisation energies and adiabatic affinity within 0.05 eV (about 0.5% of an ionisation energy), and in 1 a value changed by over 0.2 eV or only one search found the ion. Of 57 with a transition metal, 54 kept their ionisation energies and adiabatic affinity within 0.05 eV (about 0.5% of an ionisation energy), and in none a value changed by over 0.2 eV or only one search found the ion.", "check_in_a_second_code": "Psi4 1.11 repeated ωB97M-V's single points for 56 small molecules drawn at random, from its own first guess and with no search for the electronic state. Of 99 adiabatic ionisation energies and affinities, 88 agree within 0.02 eV (about 0.2% of an ionisation energy, or 1% of an affinity), and 9 differ by over 0.1 eV. In 8 of those Psi4's total energies are the higher, as they would be if it stopped in a higher state. The median difference is 0.3 meV. ", "doubts": ["Some of these results are doubtful; see the notes after them."], "ionisation": {"vertical_ionisation_energy": {"eV": {"ωB97M-V": 8.28, "PBE0-D3(BJ)": 8.19, "r²SCAN-D4": 8.02, "B2GP-PLYP-D3(BJ)": 8.41, "CCSD(T)": 8.18}, "agreement": "They agree on its sign, and span 0.39 eV (5% of ωB97M-V's).", "of_which_eV": {"spin–orbit": -0.04}}, "adiabatic_ionisation_energy": {"eV": {"ωB97M-V": 7.91, "PBE0-D3(BJ)": 7.83, "r²SCAN-D4": 7.73, "B2GP-PLYP-D3(BJ)": 7.69, "CCSD(T)": 7.82}, "agreement": "They agree on its sign, and span 0.22 eV (3% of ωB97M-V's).", "of_which_eV": {"zero-point": 0.02, "spin–orbit": 0.0}}, "the_ion's_relaxation_from_the_neutral's_structure_in_ωB97M-V_eV": -0.43, "the_orbital_that_is_emptied_in_ωB97M-V": {"percent_on": {"C 2p": 51, "Pd 4d": 36, "F 2p": 8}, "rms_radius_Å": 1.9, "without_that_electron_it_is_a": "doublet"}}, "attachment": {"vertical_electron_affinity": {"eV": {"ωB97M-V": 1.74, "PBE0-D3(BJ)": 1.56, "r²SCAN-D4": 1.43, "B2GP-PLYP-D3(BJ)": 1.68, "CCSD(T)": 1.73}, "agreement": "They agree on its sign, and span 0.31 eV (18% of ωB97M-V's).", "of_which_eV": {"spin–orbit": 0.06}}, "adiabatic_electron_affinity": {"eV": {"ωB97M-V": 2.15, "PBE0-D3(BJ)": 2.02, "r²SCAN-D4": 1.93, "B2GP-PLYP-D3(BJ)": 2.09, "CCSD(T)": 2.1}, "agreement": "They agree on its sign, and span 0.22 eV (10% of ωB97M-V's).", "of_which_eV": {"zero-point": 0.06, "spin–orbit": 0.01}}, "anion's_vertical_detachment_energy": {"eV": {"ωB97M-V": 2.66, "PBE0-D3(BJ)": 2.46, "r²SCAN-D4": 2.34, "B2GP-PLYP-D3(BJ)": 2.65, "CCSD(T)": 2.69}, "agreement": "They agree on its sign, and span 0.35 eV (13% of ωB97M-V's).", "of_which_eV": {"spin–orbit": 0.0}}, "the_ion's_relaxation_from_the_neutral's_structure_in_ωB97M-V_eV": -0.4, "the_extra_electron's_orbital_in_the_relaxed_anion_in_ωB97M-V": {"percent_on": {"Pd 4d": 52, "C 2p": 34, "F 2p": 5, "beyond the free atoms' filled and partly filled shells": 4}, "rms_radius_Å": 1.8, "without_that_electron_it_is_a": "triplet"}}, "breaking": {"a_threshold_is": "The least energy that an electron has to bring, for two parts at rest in their lowest forms. An ion can appear later than that, since no barrier or rate of breaking is calculated, and attachment happens only at the molecule's resonances, which aren't calculated either. A negative threshold means that the step gives out energy. To break a bond into neutrals or an ion pair, an electron usually has to excite the molecule first, which can take several eV more than the energy given. Only the breaks that are listed were calculated, and another, such as one within a ligand or the loss of H2 or HX, may need less.", "breaks": [{"parts": [{"species": "PdF", "name": "palladium monofluoride", "spins": {"PdF": "doublet"}, "notes": ["Its ions weren't calculated here."]}, {"species": "Cp", "name": "cyclopentadienyl radical", "spins": {"Cp": "doublet", "Cp⁺": "triplet", "Cp⁻": "singlet"}, "in_ωB97M-V_eV": {"adiabatic ionisation energy": 8.32, "adiabatic electron affinity": 1.78}}], "thresholds": [{"bond dissociation energy at 0 K": "PdCpF → PdF + Cp", "eV": {"ωB97M-V": 2.05, "PBE0-D3(BJ)": 2.28, "r²SCAN-D4": 2.62, "B2GP-PLYP-D3(BJ)": 2.39, "CCSD(T)": 2.45}, "agreement": "They agree on its sign, and span 0.57 eV (28% of ωB97M-V's).", "of_which_eV": {"zero-point": -0.15, "spin–orbit": -0.02}}, {"dissociative ionisation": "e⁻ + PdCpF → PdF + Cp⁺ + 2 e⁻", "eV": {"ωB97M-V": 10.37, "PBE0-D3(BJ)": 10.53, "r²SCAN-D4": 10.82, "B2GP-PLYP-D3(BJ)": 10.58, "CCSD(T)": 10.85}, "agreement": "They agree on its sign, and span 0.48 eV (5% of ωB97M-V's).", "of_which_eV": {"zero-point": -0.07, "spin–orbit": -0.02}, "dissociation_energy_of_PdCpF⁺_into_these_in_ωB97M-V_eV": 2.46}, {"dissociative attachment": "e⁻ + PdCpF → PdF + Cp⁻", "eV": {"ωB97M-V": 0.27, "PBE0-D3(BJ)": 0.55, "r²SCAN-D4": 0.93, "B2GP-PLYP-D3(BJ)": 0.56, "CCSD(T)": 0.64}, "agreement": "They agree on its sign, and span 0.66 eV (244% of ωB97M-V's).", "of_which_eV": {"zero-point": -0.15, "spin–orbit": -0.02}, "dissociation_energy_of_PdCpF⁻_into_these_in_ωB97M-V_eV": 2.42}]}, {"parts": [{"species": "PdCp", "name": "(cyclopentadienyl)palladium", "spins": {"PdCp": "doublet", "PdCp⁺": "triplet", "PdCp⁻": "singlet"}, "in_ωB97M-V_eV": {"adiabatic ionisation energy": 6.98, "adiabatic electron affinity, to PdCp⁻ (rearranged)": 1.21}, "notes": ["PdCp⁻ has 2 stretched or broken Pd–C bonds (3.37 Å).", "In the search's def2-SVP, the lowest form with the neutral's bonds is a singlet 0.2 eV higher, which may not be a minimum."]}, {"species": "F", "name": "fluorine atom", "spins": {"F": "doublet", "F⁺": "triplet", "F⁻": "singlet"}, "in_ωB97M-V_eV": {"adiabatic ionisation energy": 17.43, "adiabatic electron affinity": 3.34}}], "thresholds": [{"bond dissociation energy at 0 K": "PdCpF → PdCp + F", "eV": {"ωB97M-V": 3.58, "PBE0-D3(BJ)": 3.72, "r²SCAN-D4": 4.15, "B2GP-PLYP-D3(BJ)": 3.71, "CCSD(T)": 3.8}, "agreement": "They agree on its sign, and span 0.57 eV (16% of ωB97M-V's).", "of_which_eV": {"zero-point": -0.12, "spin–orbit": -0.01}}, {"dissociative ionisation": "e⁻ + PdCpF → PdCp⁺ + F + 2 e⁻", "eV": {"ωB97M-V": 10.56, "PBE0-D3(BJ)": 10.55, "r²SCAN-D4": 10.86, "B2GP-PLYP-D3(BJ)": 10.47, "CCSD(T)": 10.73}, "agreement": "They agree on its sign, and span 0.39 eV (4% of ωB97M-V's).", "of_which_eV": {"zero-point": -0.04, "spin–orbit": 0.01}, "dissociation_energy_of_PdCpF⁺_into_these_in_ωB97M-V_eV": 2.65}, {"dissociative ionisation": "e⁻ + PdCpF → PdCp + F⁺ + 2 e⁻", "eV": {"ωB97M-V": 21.01, "PBE0-D3(BJ)": 21.15, "r²SCAN-D4": 21.67, "B2GP-PLYP-D3(BJ)": 21.08, "CCSD(T)": 21.12}, "agreement": "They agree on its sign, and span 0.66 eV (3% of ωB97M-V's).", "of_which_eV": {"zero-point": -0.12, "spin–orbit": -0.01}, "dissociation_energy_of_PdCpF⁺_into_these_in_ωB97M-V_eV": 13.1}, {"dissociative attachment": "e⁻ + PdCpF → PdCp⁻ (rearranged) + F", "eV": {"ωB97M-V": 2.37, "PBE0-D3(BJ)": 2.43, "r²SCAN-D4": 2.78, "B2GP-PLYP-D3(BJ)": 2.19, "CCSD(T)": 2.43}, "agreement": "They agree on its sign, and span 0.59 eV (25% of ωB97M-V's).", "of_which_eV": {"zero-point": -0.13, "spin–orbit": 0.02}, "dissociation_energy_of_PdCpF⁻_into_these_in_ωB97M-V_eV": 4.52}, {"dissociative attachment": "e⁻ + PdCpF → PdCp + F⁻", "eV": {"ωB97M-V": 0.25, "PBE0-D3(BJ)": 0.5, "r²SCAN-D4": 0.86, "B2GP-PLYP-D3(BJ)": 0.35, "CCSD(T)": 0.45}, "agreement": "They agree on its sign, and span 0.61 eV (244% of ωB97M-V's).", "of_which_eV": {"zero-point": -0.12, "spin–orbit": -0.01}, "dissociation_energy_of_PdCpF⁻_into_these_in_ωB97M-V_eV": 2.39}, {"ion pair": "e⁻ + PdCpF → PdCp⁺ + F⁻ + e⁻", "eV": {"ωB97M-V": 7.23, "PBE0-D3(BJ)": 7.33, "r²SCAN-D4": 7.57, "B2GP-PLYP-D3(BJ)": 7.11, "CCSD(T)": 7.39}, "agreement": "They agree on its sign, and span 0.46 eV (6% of ωB97M-V's).", "of_which_eV": {"zero-point": -0.04, "spin–orbit": 0.01}}]}], "notes": ["Some or all of the channels that give an ion of PdF are missing here, and they may need much less than those given."]}, "structures": [{"species": "PdCpF", "spin": "triplet", "⟨S²⟩_in_ωB97M-V": 2.01, "spins_relaxed": ["singlet", "triplet"], "electronic_energies_of_other_low_spins_over_this_one_eV": {"singlet": {"ωB97M-V": 0.12, "PBE0-D3(BJ)": 0.2, "r²SCAN-D4": 0.24, "B2GP-PLYP-D3(BJ)": -0.01}}, "in_ωB97X-D3(BJ)": {"parts": [{"part": "Pd", "count": 1, "Hirshfeld_charge_e": 0.7, "Hirshfeld_spin": 1.18}, {"part": "Cp", "count": 1, "distances_Å": {"Pd–C": [2.248, 2.27, 2.281, 2.324, 2.331]}, "Hirshfeld_charge_e": -0.2, "Hirshfeld_spin": 0.67}, {"part": "F", "count": 1, "distances_Å": {"Pd–F": 1.945}, "Hirshfeld_charge_e": -0.49, "Hirshfeld_spin": 0.14}], "angles_degrees": {"Cp–Pd–F": [159]}, "zero_point_energy_eV": 2.321, "atoms_Å": "Pd 0.000 0.000 0.000; C -1.894 -1.251 0.009; C -1.215 -1.442 -1.223; C -1.216 -0.203 -1.920; C -1.901 0.753 -1.119; C -2.320 0.107 0.072; H -2.056 -2.001 0.768; H -0.781 -2.367 -1.573; H -0.768 -0.017 -2.884; H -2.045 1.796 -1.359; H -2.842 0.569 0.896; F 1.365 1.018 0.941"}}, {"species": "PdCpF⁺", "spin": "doublet", "⟨S²⟩_in_ωB97M-V": 0.76, "spins_relaxed": ["doublet", "quartet"], "starts_relaxed": {"by the learned potential": 28, "by DFT": 3}, "in_ωB97X-D3(BJ)": {"parts": [{"part": "Pd", "count": 1, "Hirshfeld_charge_e": 0.91, "Hirshfeld_spin": 0.47}, {"part": "Cp", "count": 1, "distances_Å": {"Pd–C": [2.134, 2.16, 2.216, 2.261, 2.266]}, "Hirshfeld_charge_e": 0.46, "Hirshfeld_spin": 0.45}, {"part": "F", "count": 1, "distances_Å": {"Pd–F": 1.871}, "Hirshfeld_charge_e": -0.36, "Hirshfeld_spin": 0.07}], "angles_degrees": {"Cp–Pd–F": [141]}, "zero_point_energy_eV": 2.339, "atoms_Å": "Pd 0.000 0.000 0.000; C -1.840 -1.214 -0.226; C -1.064 -1.417 -1.412; C -0.837 -0.148 -1.986; C -1.564 0.839 -1.184; C -2.251 0.148 -0.154; H -2.113 -1.988 0.479; H -0.637 -2.353 -1.742; H -0.231 0.076 -2.853; H -1.580 1.904 -1.372; H -2.864 0.594 0.617; F 1.451 1.179 0.069"}}, {"species": "PdCpF⁻", "spin": "doublet", "⟨S²⟩_in_ωB97M-V": 0.76, "spins_relaxed": ["doublet", "quartet"], "starts_relaxed": {"by the learned potential": 24, "by DFT": 4}, "in_ωB97X-D3(BJ)": {"parts": [{"part": "Pd", "count": 1, "Hirshfeld_charge_e": 0.42, "Hirshfeld_spin": 0.76}, {"part": "Cp", "count": 1, "distances_Å": {"Pd–C": [2.187, 2.313, 2.539, 2.838, 2.942]}, "Hirshfeld_charge_e": -0.81, "Hirshfeld_spin": 0.2}, {"part": "F", "count": 1, "distances_Å": {"Pd–F": 2.032}, "Hirshfeld_charge_e": -0.61, "Hirshfeld_spin": 0.05}], "angles_degrees": {"Cp–Pd–F": [155]}, "zero_point_energy_eV": 2.261, "atoms_Å": "Pd 0.000 0.000 0.000; C -2.142 -0.393 -0.202; C -1.630 -0.631 -1.515; C -1.655 0.616 -2.222; C -2.066 1.607 -1.342; C -2.330 1.008 -0.073; H -2.410 -1.147 0.527; H -1.471 -1.604 -1.961; H -1.325 0.763 -3.243; H -2.104 2.670 -1.551; H -2.689 1.517 0.812; F 1.765 0.496 0.877"}}], "notes_on_the_results": {"doubts": ["ωB97M-V is 0.47 eV from CCSD(T) for e⁻ + PdCpF → PdF + Cp⁺ + 2 e⁻ (and over 0.35 eV for 2 more thresholds), so the main value is unsure.", "The singlet of PdCpF lies too close to its triplet to be sure of its spin.", "PdCp keeps 1 imaginary mode, of up to 122i cm⁻¹, which pushing the atoms that way didn't remove.", "In the reference determinant of CCSD(T), PdCpF⁺ at the neutral's structure is a mixture of spins (⟨S²⟩ is 0.92, against 0.75 for a pure doublet), which makes CCSD(T) and B2GP-PLYP-D3(BJ) less sure."]}, "run_times": ["ωB97X-D3(BJ) relaxations of a neutral species, with its vibrations, and its single points in four functionals and with spin–orbit coupling, and its ions at that structure, its Hartree–Fock orbitals and its dipole in small fields, in PySCF, 2 runs (11 to 12 atoms): 1,752 to 1,852 s each on 8 vCPUs (AMD EPYC, Intel Xeon).", "CCSD(T) in a quadruple-zeta basis, in PySCF, 6 runs (12 atoms): 2,078 to 5,349 s each on 32 vCPUs (AMD EPYC, Intel Xeon).", "search over the ions' shapes, conformers and spins, with the learned potential OrbMol-v2, 3 runs (10 to 12 atoms): 28 to 59 s each on 4 vCPUs (AMD EPYC).", "ωB97X-D3(BJ) relaxations of a cation, with its vibrations, and its single points in four functionals and with spin–orbit coupling, in PySCF, 2 runs (11 to 12 atoms): 1,054 to 2,098 s each on 8 vCPUs (AMD EPYC).", "ωB97X-D3(BJ) relaxations of an anion, with its vibrations, and its single points in four functionals and with spin–orbit coupling, in PySCF, 2 runs (11 to 12 atoms): 1,539 to 2,192 s each on 8 vCPUs (AMD EPYC).", "ωB97X-D3(BJ) relaxations of a neutral species, with its vibrations, and its single points in four functionals and with spin–orbit coupling, in PySCF (2 atoms): 66 s on 4 vCPUs (AMD EPYC).", "CCSD(T) in a quadruple-zeta basis, in PySCF, 4 runs (2 to 10 atoms): 119 to 487 s each on 8 vCPUs (AMD EPYC, Intel Xeon).", "ωB97X-D3(BJ) relaxations of a neutral species, with its vibrations, and its single points in four functionals and with spin–orbit coupling, and its ions at that structure, its Hartree–Fock orbitals and its dipole in small fields, in PySCF, 2 runs (1 to 10 atoms): 14 to 519 s each on 4 vCPUs (AMD EPYC).", "ωB97X-D3(BJ) relaxations of a cation, with its vibrations, and its single points in four functionals and with spin–orbit coupling, in PySCF, 2 runs (1 to 10 atoms): 10 to 537 s each on 4 vCPUs (AMD EPYC).", "ωB97X-D3(BJ) relaxations of an anion, with its vibrations, and its single points in four functionals and with spin–orbit coupling, in PySCF, 2 runs (1 to 10 atoms): 13 to 441 s each on 4 vCPUs (AMD EPYC).", "CCSD(T) in a quadruple-zeta basis, in PySCF, 6 runs (11 atoms): 374 to 2,999 s each on 16 vCPUs (AMD EPYC, Intel Xeon).", "CCSD(T) in a quadruple-zeta basis, in PySCF, 3 runs (1 atoms): 7 to 8 s each on 4 vCPUs (AMD EPYC)."]}